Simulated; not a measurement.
{"formula": "La3Au3Bi4", "space_group": "I-43d", "property": "point defect", "of": {"defect": "Co on La's site"}, "method": {"name": "r²SCAN+rVV10 supercell at one k-point, searched from several starting structures in PBEsol, corrected for its size, and set against HSE06's band edges", "program": "VASP 6.6.1, with our DFT code for the band edges and the permittivity, and pydefect 0.10.1 for the correction", "known_error": "Twenty-nine levels of Ti to Cu, nearly all in tetrahedral semiconductors, were 0.2 eV from measured ones on average, but both in gaps of over 3.5 eV were 0.8 too high; formation energies were 0.5 eV off for Schottky and Frenkel pairs, nearly all in halides, and a like calculation of neutral oxygen vacancies was 0.8 eV off."}, "notes": ["Charges from +2 to −4 were calculated, in a supercell of 60 atoms whose images lie 10.3 Å apart. There, at one mean-value k-point, away from Γ, VASP relaxed 44 defect structures with PBEsol, and then, with r²SCAN+rVV10, the best at each charge that the defect held. A relaxation stops, often at its first step in the second functional, once it is predicted to gain under 4 meV more in the first or 8 meV in the second, and that gain is counted. One that runs out of steps may have up to 50 meV left. The size correction (after Kumagai and Oba) uses a static permittivity of 34.", "An electron that might trap itself beside it wasn't sought. Only the nearest neighbours are listed, so longer bonds may be left out.", "The remaining notes are on the crystal's structure and ground state.", "The ground state's band edges weren't searched for again with spin–orbit coupling, so its gap with that may be too wide. The ground state's two gaps alone don't show whether spin–orbit coupling has inverted the bands.", "Without spin–orbit coupling, the gap in r²SCAN+rVV10 of a compound of Pb, Bi or Po can be far wider than the real one, as it is in PbTe and Bi₂Te₃.", "With spin–orbit coupling a gap in r²SCAN+rVV10 is usually too narrow, unless the bands are inverted, so it needn't be nearer the real one than the gap without."], "caution": "Some of these results are doubtful; see the notes after them.", "structure": {"cell": {"a": 10.334}, "sites": [["La", "12a", 0.375, 0, 0.25], ["Au", "12b", 0.875, 0, 0.25], ["Bi", "16c", 0.0874, 0.0874, 0.0874]], "relaxed_in": "r²SCAN+rVV10", "starting_structure": "a calculated one from the Materials Project"}, "values": {"stable_charges": null, "transition_levels": null, "formation_energy_with_fermi_level_at_valence_band_top_eV": null, "formation_energy_with_fermi_level_in_mid_gap_eV": null}, "ground_state": {"method": "r²SCAN+rVV10", "program": "our DFT code", "energy_above_hull_meV_per_atom": 0, "magnetic_order": "none"}, "notes_on_the_results": {"notes": ["The band edges are HSE06's, by our DFT code, 0.8 eV apart. Aligned by the mean electrostatic potential, HSE06's valence-band top lies 0.11 eV below r²SCAN+rVV10's, and its conduction-band bottom 0.09 eV above r²SCAN+rVV10's, whose gap is 0.58 eV with the supercell's settings. These values leave out spin–orbit coupling, which narrows the ground state's gap by 0.20 eV. Unless it is said below, a deep level stays put while those edges move, so its depth changes by that edge's shift.", "The defect's levels aren't settled, since at a charge of −3 and −4 a run didn't finish or didn't settle.", "The study goes on without counting those runs of the defect, so none of the numbers below is settled. As the Fermi level rises through the gap, the defect's charge goes from 0 to −1, then −2. (0/−1) lies 0.11 eV above the valence-band top and 0.66 eV below the conduction-band bottom. (−1/−2) lies 0.36 eV above the valence-band top and 0.41 eV below the conduction-band bottom. At a charge of 0 and −1 the hole has a wide orbital made of the band's own states, so that hole's energy is counted from the valence-band top, and moves with it from r²SCAN to HSE06.", "At a charge of 0, with four unpaired electrons and 64% of the atoms' spin on one Co, it has 4 Bi at 2.64 to 3.52 Å and 3 Au at 2.66 to 3.08 Å, where La had 4 Au at 3.16 Å and 8 Bi at 3.53 to 3.62 Å (of which 1 Au is now 4.69 Å away and 4 Bi are now 4.06 to 4.72 Å away), and lies 1.5 Å off the site. At a charge of −1, with three unpaired electrons and 79% of the atoms' spin on one Co, it has 3 Au at 2.63 to 3.10 Å, 4 Bi at 2.64 to 3.63 Å and 1 La at 3.35 Å, where La had 4 Au at 3.16 Å and 8 Bi at 3.53 to 3.62 Å (of which 1 Au is now 4.74 Å away and 4 Bi are now 4.07 to 4.70 Å away), and lies 1.6 Å off the site. At a charge of −2, with two unpaired electrons and 95% of the atoms' spin on one Co, it has 4 Bi at 2.65 to 3.66 Å and 2 Au at 2.70 to 2.75 Å, where La had 4 Au at 3.16 Å and 8 Bi at 3.53 to 3.62 Å (of which 2 Au are now 3.48 to 4.73 Å away and 4 Bi are now 4.12 to 4.92 Å away), and lies 1.6 Å off the site.", "Formation energy, not settled: 2.50 eV with the Fermi level in mid-gap (2.80 eV at the valence-band top and 1.73 eV at the conduction-band bottom), under the conditions of growth that favour the defect most, with chemical potentials, counted from the elements at 0 K, of 0.00 eV for Co and −3.12 eV for La, in equilibrium with elemental Bi, elemental Co and solid LaAu₆ (structure by analogy).", "At a charge of −1 the defect can capture an electron from the conduction-band bottom, which frees 0.41 eV. Its luminescence isn't settled, since its levels aren't, so these numbers are only for information. The atoms then move, by 5.1 amu^½ Å in mass-weighted distance, and give 0.03 eV to phonons, so the emission peaks at 0.38 eV. They relax too little within the cell for the phonons' energy to be told from noise, but by a classical estimate the band is 0.09 eV wide at half its height at 300 K. As it came, that energy is 13 meV, for a Huang–Rhys factor of 2.1, which is only for information. The two states' parabolas cross 1.4 eV up, which is the classical barrier to capture without light. Any error in HSE06's gap passes into these energies.", "At a charge of −3 and −4 at least one starting structure didn't settle, or rearranged the whole cell, and is left out. Where Co has a partly filled d or f shell, its levels are less sure, since r²SCAN misplaces such a shell. Much of the conduction-band bottom lies on La, whose 4f levels r²SCAN+rVV10 misplaces, so the defect's levels are less sure than usual.", "These further numbers aren't settled. A state at a charge of +1 isn't counted, since a carrier is too loosely held for this method to be trusted on its energy. If it is counted, then by r²SCAN+rVV10's own states, at +2, +1, 0, −1, −2, −3 and −4, (+1/0) lies 0.01 eV above the valence-band top. A carrier in a wide orbital is counted from its band edge there, and moves with it from r²SCAN to HSE06. The energy of so spread a hole depends on the cell. At its one k-point, the perfect crystal's highest filled level lies 0.10 eV below the valence-band top."]}, "run_times": {"this_property": ["Our DFT code, r²SCAN single point, 2 runs (20 atoms): 20 s (3×3×3 k-mesh) and 44 s (5×5×5 k-mesh) on 4 vCPUs (AMD EPYC).", "Our DFT code, r²SCAN single point with band energies, 2 runs (20 atoms, 4×4×4 k-mesh): 18 s (bands at 20 k-points) and 32 s (bands at 28 k-points) on 16 vCPUs (AMD EPYC).", "Our DFT code, r²SCAN single point with band energies (20 atoms, 4×4×4 k-mesh, bands at 12 k-points): 56 s on 4 vCPUs (AMD EPYC).", "Our DFT code, HSE06 single point with band energies (20 atoms, 3×3×3 k-mesh, bands at 3 k-points): 4.8 min on 16 vCPUs (AMD EPYC).", "Our DFT code, r²SCAN single point with band energies (20 atoms, 32 k-points, bands at 4 k-points): 32 s on 4 vCPUs (AMD EPYC).", "Our DFT code, r²SCAN DFPT Γ-point phonons, permittivity and Born charges with their ground state (20 atoms, 5×5×5 k-mesh, further k-points of its own for the field's response): 5.3 min on 16 vCPUs (AMD EPYC).", "pydefect, finite-size charge corrections, 46 runs: 2 to 4 s each on 4 vCPUs, summing to 1.8 min.", "Its runs, timed or not, include those on the perfect crystal, and any on an element, but not those behind its hull of competing phases."]}}